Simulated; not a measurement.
{"formula": "ScHfAu6", "space_group": "Pmm2", "property": "Bader charges", "method": {"name": "r²SCAN, with Bader's analysis of the density", "program": "our DFT code", "known_error": "In our tests on over 100 crystals, our DFT code's and VASP's mean charges of an element differed by 0.01 e in the median, and by about 0.3 e at most, in perchlorates, where our DFT code's match a calculation with all the electrons."}, "notes": ["A Bader charge is not an oxidation state: in a salt it's usually smaller, and in an alloy it also counts how the atoms share the space.", "Our own script averages the atoms' charges, and gives any maximum of the density on a bond between two like atoms of a non-metal or metalloid to those atoms.", "Electrons between the atoms, as in an electride, count as an atom's unless the density has a maximum there.", "The values leave out spin–orbit coupling."], "values": {"mean_charges_e": {"Sc": 1.73, "Hf": 1.96, "Au": -0.61}, "mean_basin_volumes_Å3": {"Sc": 10.2, "Hf": 12.7, "Au": 20.1}}, "structure": {"cell": {"a": 4.842, "b": 5.98, "c": 4.96}, "sites": [["Sc", "1a", 0, 0, 0], ["Hf", "1d", 0.5, 0.5, 0.3115], ["Au", "1b", 0, 0.5, 0.0016], ["Au", "1c", 0.5, 0, 0.3127], ["Au", "2g", 0, 0.2537, 0.4938], ["Au", "2h", 0.5, 0.2488, 0.8171]], "relaxed_in": "r²SCAN", "starting_structure": "a calculated one from the Open Quantum Materials Database"}, "ground_state": {"method": "r²SCAN", "program": "our DFT code", "energy_above_hull_meV_per_atom": 4, "magnetic_order": "none"}, "run_times": {"this_property": ["Our DFT code, r²SCAN single point with Bader charges (8 atoms, 588 k-points): 55 s on 4 vCPUs (AMD EPYC)."]}}